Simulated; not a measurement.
{"formula": "SbO2H5Cl6", "space_group": "C2/c", "property": "Bader charges", "method": {"name": "r²SCAN+rVV10, with Bader's analysis of the density", "program": "our DFT code", "known_error": "In our tests on over 100 crystals, our DFT code's and VASP's mean charges of an element differed by 0.01 e in the median, and by about 0.3 e at most, in perchlorates, where our DFT code's match a calculation with all the electrons."}, "notes": ["A Bader charge is not an oxidation state: in a salt it's usually smaller, and in an alloy it also counts how the atoms share the space.", "Our own script averages the atoms' charges, and gives any maximum of the density on a bond between two like atoms of a non-metal or metalloid to those atoms.", "The values leave out spin–orbit coupling.", "The remaining notes are on the crystal's structure and ground state.", "In a crystal of molecules, the gap in r²SCAN+rVV10 was typically 35 to 45% narrower than by G₀W₀ in our tests."], "values": {"mean_charges_e": {"Sb": 2.36, "O": -1.2, "H": 0.64, "Cl": -0.53}, "mean_basin_volumes_Å3": {"Sb": 12.2, "O": 18.0, "H": 1.9, "Cl": 30.4}}, "structure": {"cell": {"a": 11.912, "b": 6.892, "c": 13.399, "beta": 119.18}, "sites": [["Sb", "4c", 0.25, 0.25, 0], ["O", "8f", 0.0041, 0.2378, 0.1619], ["H", "4e", 0, 0.2364, 0.25], ["H", "8f", 0.0672, 0.1678, 0.3999], ["H", "8f", 0.0005, 0.3709, 0.1349], ["Cl", "8f", 0.0227, 0.3162, 0.9036], ["Cl", "8f", 0.2119, 0.0413, 0.5767], ["Cl", "8f", 0.2749, 0.4292, 0.1605]], "relaxed_in": "r²SCAN+rVV10", "starting_structure": "a calculated one from the Materials Project"}, "ground_state": {"method": "r²SCAN+rVV10", "program": "our DFT code", "energy_above_hull_meV_per_atom": 0, "magnetic_order": "none"}, "run_times": {"this_property": ["Our DFT code, r²SCAN+rVV10 single point with Bader charges (28 atoms, 96 k-points): 9 s on 16 vCPUs (AMD EPYC)."]}}